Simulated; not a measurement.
{"formula": "La6BiAs2Se3", "space_group": "C2/m", "property": "Bader charges", "method": {"name": "r²SCAN+rVV10, with Bader's analysis of the density", "program": "our DFT code", "known_error": "In our tests on over 100 crystals, our DFT code's and VASP's mean charges of an element differed by 0.01 e in the median, and by about 0.3 e at most, in perchlorates, where our DFT code's match a calculation with all the electrons."}, "notes": ["A Bader charge is not an oxidation state: in a salt it's usually smaller, and in an alloy it also counts how the atoms share the space.", "Our own script averages the atoms' charges, and gives any maximum of the density on a bond between two like atoms of a non-metal or metalloid to those atoms.", "Electrons between the atoms, as in an electride, count as an atom's unless the density has a maximum there.", "The values leave out spin–orbit coupling."], "structure": {"cell": {"a": 19.096, "b": 4.39, "c": 8.788, "beta": 102.9}, "sites": [["La", "4i", 0.169, 0, 0.5784], ["La", "4i", 0.1717, 0, 0.095], ["La", "4i", 0.4964, 0, 0.7357], ["Bi", "2a", 0, 0, 0], ["As", "4i", 0.3322, 0, 0.6653], ["Se", "2c", 0, 0, 0.5], ["Se", "4i", 0.3356, 0, 0.1668]], "relaxed_in": "r²SCAN+rVV10", "starting_structure": "a calculated one from the Alexandria database"}, "values": {"mean_charges_e": {"La": 1.59, "Bi": -1.57, "As": -1.8, "Se": -1.46}, "mean_basin_volumes_Å3": {"La": 23.7, "Bi": 42.4, "As": 35.7, "Se": 34.4}}, "ground_state": {"method": "r²SCAN+rVV10", "program": "our DFT code", "energy_above_hull_meV_per_atom": 26, "magnetic_order": "none"}, "run_times": {"this_property": ["Our DFT code, r²SCAN+rVV10 single point with Bader charges (12 atoms, 288 k-points): 27 s on 16 vCPUs (AMD EPYC)."]}}